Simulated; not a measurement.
{"material": "amorphous Si₀.₉Al₀.₁O₁.₆₇N₀.₁₉ on 4H-SiC", "family": "amorphous insulators on GaN and silicon carbide", "design": {"channel": "4H-SiC", "host": "Si", "guest": "Al", "share": 0.1, "nitrogen": 0.1}, "what": "one periodic stack of amorphous Si₀.₉Al₀.₁O₁.₆₇N₀.₁₉ and 4H-SiC(0001), with two interfaces", "formula": "Al4C120H24N8O76Si155", "method": "Quenched from the melt with the learned potential PET-MAD, and partly relaxed in r²SCAN with the channel's inner planes held. The barriers use this stack's line-up, HSE06 edges for the channel, and dielectric-dependent PBE0 edges for the vibrating glass. The channel is two mirrored halves, whose backs are capped with hydrogen and face each other across a gap.", "check_against_measurements": {"summary": "Barriers for holes were compared with 18 photoemission values from three groups, mostly of simple oxides on GaN. A change of insulator within one group's values was 0.63 eV off, against 1.03 eV for predicting no change, but among the metal oxides alone it was hardly better than predicting no change. Barriers for electrons failed the same check (1.6 eV off, no better than no change), and oxynitrides, the interface's own dipole and the other properties are unchecked.", "properties": {"barrier for holes": {"bar": "missed, with an error in a change of 0.63 eV, where 0.5 was allowed and predicting no change gives 1.03", "least_change_taken_as_resolved": "0.65 eV"}}, "failed": {"barrier for electrons": "an error in a change of 1.63 eV, against a bar of 0.50 and 1.60 for predicting no change"}}, "known_limit": "Against 12 measured cases on GaN and SiC, ten of this method's conduction edges were within about 0.8 eV, as often high as low. MgO's was about 3 eV too low, and that of an oxide of Al and Ti 1.5 eV too high. So a change in the barrier for electrons between insulators was no better than predicting none.", "caveats": ["By our own rule, a cell is partly crystallised if its cations' strongest Bragg peak is over half a perfect crystal's. Glassy ones have 0.15 to 0.4 of it, and some lie between.", "The hybrid's gaps of these glasses can miss those of real films by about 2 eV either way. Silica's is 9.9 eV against a measured 8.9 (Afanas'ev and Stesmans, 2000), and MgO's barriers on GaN are 2.3 eV for holes and 0.1 for electrons, against a measured 1.2 and 2.8 (Supardan and colleagues, 2019)."], "against_photoemission": "This very pair wasn't compared. In the check's SiO₂ on 4H-SiC, the insulator's conduction edge over the channel's valence edge is 0.13 eV above one group's measured value, and the barrier for holes is 0.88 eV above one group's measured value. Nitrogen moves the valence edge, and this design may miss by another amount.", "quench_ps": 13.8, "partly_crystallised": false, "strongest_bragg_peak_of_the_cations": 0.2, "barriers_ev": {"electrons": 2.67, "holes": 2.292}, "r2scan_gap_at_one_k_point_ev": 1.507, "largest_force_left_ev_angstrom": 0.072, "structure_from_learned_potential": {"lattice_angstrom": [[9.228, 5.328, 0.0], [-9.228, 5.328, 0.0], [0.0, 0.0, 45.24]], "sites_fractional": [["Si", 0.0053, 0.5045, 0.6057], ["Si", 0.1765, 0.837, 0.6059], ["Si", 0.0051, 0.014, 0.6104], ["Si", 0.1766, 0.3393, 0.6038], ["Si", 0.3355, 0.6671, 0.6025], ["Si", 0.3309, 0.1615, 0.6051], ["Si", 0.507, 0.5051, 0.6058], ["Si", 0.6655, 0.8327, 0.6056], ["Si", 0.5012, 0.9957, 0.6057], ["Si", 0.6685, 0.3398, 0.6072], ["Si", 0.8302, 0.6648, 0.6085], ["Si", 0.8365, 0.1701, 0.5985], ["C", 0.1678, 0.6688, 0.5906], ["C", 0.3397, 0.0014, 0.5907], ["C", 0.1675, 0.1689, 0.592], ["C", 0.34, 0.5028, 0.5901], ["C", 0.5024, 0.8341, 0.5906], ["C", 0.4996, 0.3324, 0.5924], ["C", 0.6713, 0.6717, 0.5913], ["C", 0.8358, 0.0017, 0.5931], ["C", 0.6678, 0.1693, 0.5936], ["C", 0.8373, 0.5021, 0.5925], ["C", 0.0033, 0.8398, 0.5966], ["C", 0.0042, 0.3362, 0.5916], ["Si", 0.1662, 0.6674, 0.5496], ["Si", 0.3345, 0.9999, 0.5497], ["Si", 0.1666, 0.1664, 0.5502], ["Si", 0.3352, 0.5003, 0.5493], ["Si", 0.5, 0.8329, 0.5495], ["Si", 0.4997, 0.3333, 0.5506], ["Si", 0.6673, 0.6673, 0.5502], ["Si", 0.8344, 0.9994, 0.5499], ["Si", 0.666, 0.1674, 0.5499], ["Si", 0.8341, 0.5011, 0.5507], ["Si", 0.0002, 0.8349, 0.552], ["Si", 0.0008, 0.3342, 0.5492], ["C", 0.1667, 0.5, 0.5363], ["C", 0.3333, 0.8333, 0.5363], ["C", 0.1667, 1.0, 0.5363], ["C", 0.3333, 0.3333, 0.5363], ["C", 0.5, 0.6667, 0.5363], ["C", 0.5, 0.1667, 0.5363], ["C", 0.6667, 0.5, 0.5363], ["C", 0.8333, 0.8333, 0.5363], ["C", 0.6667, 1.0, 0.5363], ["C", 0.8333, 0.3333, 0.5363], ["C", 0.0, 0.6667, 0.5363], ["C", 0.0, 0.1667, 0.5363], ["Si", 0.1667, 0.5, 0.4944], ["Si", 0.3333, 0.8333, 0.4944], ["Si", 0.1667, 1.0, 0.4944], ["Si", 0.3333, 0.3333, 0.4944], ["Si", 0.5, 0.6667, 0.4944], ["Si", 0.5, 0.1667, 0.4944], ["Si", 0.6667, 0.5, 0.4944], ["Si", 0.8333, 0.8333, 0.4944], ["Si", 0.6667, 1.0, 0.4944], ["Si", 0.8333, 0.3333, 0.4944], ["Si", 0.0, 0.6667, 0.4944], ["Si", 0.0, 0.1667, 0.4944], ["C", 0.1667, 0.6667, 0.4805], ["C", 0.3333, 0.0, 0.4805], ["C", 0.1667, 0.1667, 0.4805], ["C", 0.3333, 0.5, 0.4805], ["C", 0.5, 0.8333, 0.4805], ["C", 0.5, 0.3333, 0.4805], ["C", 0.6667, 0.6667, 0.4805], ["C", 0.8333, 0.0, 0.4805], ["C", 0.6667, 0.1667, 0.4805], ["C", 0.8333, 0.5, 0.4805], ["C", 0.0, 0.8333, 0.4805], ["C", 0.0, 0.3333, 0.4805], ["Si", 0.1667, 0.6667, 0.4388], ["Si", 0.3333, 0.0, 0.4388], ["Si", 0.1667, 0.1667, 0.4388], ["Si", 0.3333, 0.5, 0.4388], ["Si", 0.5, 0.8333, 0.4388], ["Si", 0.5, 0.3333, 0.4388], ["Si", 0.6667, 0.6667, 0.4388], ["Si", 0.8333, 0.0, 0.4388], ["Si", 0.6667, 0.1667, 0.4388], ["Si", 0.8333, 0.5, 0.4388], ["Si", 0.0, 0.8333, 0.4388], ["Si", 0.0, 0.3333, 0.4388], ["C", 1.0, 0.5, 0.425], ["C", 0.1667, 0.8333, 0.425], ["C", 0.0, 0.0, 0.425], ["C", 0.1667, 0.3333, 0.425], ["C", 0.3333, 0.6667, 0.425], ["C", 0.3333, 0.1667, 0.425], ["C", 0.5, 0.5, 0.425], ["C", 0.6667, 0.8333, 0.425], ["C", 0.5, 1.0, 0.425], ["C", 0.6667, 0.3333, 0.425], ["C", 0.8333, 0.6667, 0.425], ["C", 0.8333, 0.1667, 0.425], ["Si", 1.0, 0.5, 0.3831], ["Si", 0.1667, 0.8333, 0.3831], ["Si", 0.0, 0.0, 0.3831], ["Si", 0.1667, 0.3333, 0.3831], ["Si", 0.3333, 0.6667, 0.3831], ["Si", 0.3333, 0.1667, 0.3831], ["Si", 0.5, 0.5, 0.3831], ["Si", 0.6667, 0.8333, 0.3831], ["Si", 0.5, 1.0, 0.3831], ["Si", 0.6667, 0.3333, 0.3831], ["Si", 0.8333, 0.6667, 0.3831], ["Si", 0.8333, 0.1667, 0.3831], ["C", 0.1667, 0.6667, 0.3692], ["C", 0.3333, 0.0, 0.3692], ["C", 0.1667, 0.1667, 0.3692], ["C", 0.3333, 0.5, 0.3692], ["C", 0.5, 0.8333, 0.3692], ["C", 0.5, 0.3333, 0.3692], ["C", 0.6667, 0.6667, 0.3692], ["C", 0.8333, 0.0, 0.3692], ["C", 0.6667, 0.1667, 0.3692], ["C", 0.8333, 0.5, 0.3692], ["C", 0.0, 0.8333, 0.3692], ["C", 0.0, 0.3333, 0.3692], ["H", 0.1667, 0.6667, 0.3455], ["H", 0.3333, 0.0, 0.3455], ["H", 0.1667, 0.1667, 0.3455], ["H", 0.3333, 0.5, 0.3455], ["H", 0.5, 0.8333, 0.3455], ["H", 0.5, 0.3333, 0.3455], ["H", 0.6667, 0.6667, 0.3455], ["H", 0.8333, 0.0, 0.3455], ["H", 0.6667, 0.1667, 0.3455], ["H", 0.8333, 0.5, 0.3455], ["H", 0.0, 0.8333, 0.3455], ["H", 0.0, 0.3333, 0.3455], ["Si", 0.9982, 0.5061, 0.0007], ["Si", 0.1604, 0.8321, 0.0018], ["Si", 0.9994, 0.0078, 0.9991], ["Si", 0.1645, 0.3374, 0.9998], ["Si", 0.3286, 0.6717, 0.9991], ["Si", 0.3314, 0.1675, 0.0007], ["Si", 0.493, 0.4971, 0.9983], ["Si", 0.6621, 0.8371, 0.0006], ["Si", 0.4947, 0.0014, 0.001], ["Si", 0.6707, 0.3397, 0.0011], ["Si", 0.8264, 0.673, 0.998], ["Si", 0.8341, 0.1695, 0.9998], ["C", 0.1643, 0.6686, 0.0152], ["C", 0.3287, 0.0, 0.0144], ["C", 0.167, 0.1712, 0.0139], ["C", 0.3308, 0.504, 0.0126], ["C", 0.4959, 0.8364, 0.0141], ["C", 0.4995, 0.3345, 0.0135], ["C", 0.66, 0.6669, 0.0125], ["C", 0.8317, 0.0024, 0.0141], ["C", 0.6652, 0.1678, 0.013], ["C", 0.8325, 0.5079, 0.0143], ["C", 0.9955, 0.8381, 0.0132], ["C", 0.9979, 0.3378, 0.0139], ["Si", 0.1664, 0.6666, 0.0561], ["Si", 0.3324, 0.9997, 0.0561], ["Si", 0.1667, 0.1673, 0.0556], ["Si", 0.3329, 0.5008, 0.055], ["Si", 0.4991, 0.8337, 0.0558], ["Si", 0.5, 0.3339, 0.0555], ["Si", 0.6657, 0.6663, 0.055], ["Si", 0.8334, 0.0003, 0.0556], ["Si", 0.6667, 0.1666, 0.0556], ["Si", 0.8334, 0.502, 0.0557], ["Si", 0.9987, 0.8342, 0.0553], ["Si", 0.9998, 0.3343, 0.0556], ["C", 0.1667, 0.5, 0.0695], ["C", 0.3333, 0.8333, 0.0695], ["C", 0.1667, 1.0, 0.0695], ["C", 0.3333, 0.3333, 0.0695], ["C", 0.5, 0.6667, 0.0695], ["C", 0.5, 0.1667, 0.0695], ["C", 0.6667, 0.5, 0.0695], ["C", 0.8333, 0.8333, 0.0695], ["C", 0.6667, 1.0, 0.0695], ["C", 0.8333, 0.3333, 0.0695], ["C", 0.0, 0.6667, 0.0695], ["C", 0.0, 0.1667, 0.0695], ["Si", 0.1667, 0.5, 0.1113], ["Si", 0.3333, 0.8333, 0.1113], ["Si", 0.1667, 1.0, 0.1113], ["Si", 0.3333, 0.3333, 0.1113], ["Si", 0.5, 0.6667, 0.1113], ["Si", 0.5, 0.1667, 0.1113], ["Si", 0.6667, 0.5, 0.1113], ["Si", 0.8333, 0.8333, 0.1113], ["Si", 0.6667, 1.0, 0.1113], ["Si", 0.8333, 0.3333, 0.1113], ["Si", 0.0, 0.6667, 0.1113], ["Si", 0.0, 0.1667, 0.1113], ["C", 0.1667, 0.6667, 0.1253], ["C", 0.3333, 0.0, 0.1253], ["C", 0.1667, 0.1667, 0.1253], ["C", 0.3333, 0.5, 0.1253], ["C", 0.5, 0.8333, 0.1253], ["C", 0.5, 0.3333, 0.1253], ["C", 0.6667, 0.6667, 0.1253], ["C", 0.8333, 0.0, 0.1253], ["C", 0.6667, 0.1667, 0.1253], ["C", 0.8333, 0.5, 0.1253], ["C", 0.0, 0.8333, 0.1253], ["C", 0.0, 0.3333, 0.1253], ["Si", 0.1667, 0.6667, 0.167], ["Si", 0.3333, 0.0, 0.167], ["Si", 0.1667, 0.1667, 0.167], ["Si", 0.3333, 0.5, 0.167], ["Si", 0.5, 0.8333, 0.167], ["Si", 0.5, 0.3333, 0.167], ["Si", 0.6667, 0.6667, 0.167], ["Si", 0.8333, 0.0, 0.167], ["Si", 0.6667, 0.1667, 0.167], ["Si", 0.8333, 0.5, 0.167], ["Si", 0.0, 0.8333, 0.167], ["Si", 0.0, 0.3333, 0.167], ["C", 1.0, 0.5, 0.1808], ["C", 0.1667, 0.8333, 0.1808], ["C", 0.0, 0.0, 0.1808], ["C", 0.1667, 0.3333, 0.1808], ["C", 0.3333, 0.6667, 0.1808], ["C", 0.3333, 0.1667, 0.1808], ["C", 0.5, 0.5, 0.1808], ["C", 0.6667, 0.8333, 0.1808], ["C", 0.5, 1.0, 0.1808], ["C", 0.6667, 0.3333, 0.1808], ["C", 0.8333, 0.6667, 0.1808], ["C", 0.8333, 0.1667, 0.1808], ["Si", 1.0, 0.5, 0.2226], ["Si", 0.1667, 0.8333, 0.2226], ["Si", 0.0, 0.0, 0.2226], ["Si", 0.1667, 0.3333, 0.2226], ["Si", 0.3333, 0.6667, 0.2226], ["Si", 0.3333, 0.1667, 0.2226], ["Si", 0.5, 0.5, 0.2226], ["Si", 0.6667, 0.8333, 0.2226], ["Si", 0.5, 1.0, 0.2226], ["Si", 0.6667, 0.3333, 0.2226], ["Si", 0.8333, 0.6667, 0.2226], ["Si", 0.8333, 0.1667, 0.2226], ["C", 0.1667, 0.6667, 0.2366], ["C", 0.3333, 0.0, 0.2366], ["C", 0.1667, 0.1667, 0.2366], ["C", 0.3333, 0.5, 0.2366], ["C", 0.5, 0.8333, 0.2366], ["C", 0.5, 0.3333, 0.2366], ["C", 0.6667, 0.6667, 0.2366], ["C", 0.8333, 0.0, 0.2366], ["C", 0.6667, 0.1667, 0.2366], ["C", 0.8333, 0.5, 0.2366], ["C", 0.0, 0.8333, 0.2366], ["C", 0.0, 0.3333, 0.2366], ["H", 0.1667, 0.6667, 0.2602], ["H", 0.3333, 0.0, 0.2602], ["H", 0.1667, 0.1667, 0.2602], ["H", 0.3333, 0.5, 0.2602], ["H", 0.5, 0.8333, 0.2602], ["H", 0.5, 0.3333, 0.2602], ["H", 0.6667, 0.6667, 0.2602], ["H", 0.8333, 0.0, 0.2602], ["H", 0.6667, 0.1667, 0.2602], ["H", 0.8333, 0.5, 0.2602], ["H", 0.0, 0.8333, 0.2602], ["H", 0.0, 0.3333, 0.2602], ["O", 0.529, 0.2124, 0.9232], ["O", 0.6548, 0.9598, 0.7379], ["O", 0.789, 0.3998, 0.803], ["Si", 0.2621, 0.5111, 0.7589], ["Al", 0.5003, 0.4869, 0.9256], ["Si", 0.4872, 0.2278, 0.8493], ["O", 0.1199, 0.3983, 0.7403], ["O", 0.8075, 0.6539, 0.7916], ["Si", 0.3421, 0.6766, 0.7058], ["O", 0.0378, 0.5019, 0.6413], ["O", 0.5679, 0.875, 0.8427], ["O", 0.759, 0.1058, 0.8178], ["Si", 0.3741, 0.2297, 0.6974], ["Si", 0.145, 0.3411, 0.8143], ["N", 0.5019, 0.9129, 0.7885], ["O", 0.3229, 0.6893, 0.9636], ["O", 0.2032, 0.1821, 0.6896], ["Si", 0.4558, 0.4505, 0.8041], ["O", 0.5312, 0.6273, 0.8117], ["O", 0.3344, 0.1536, 0.9644], ["O", 0.4411, 0.6016, 0.8646], ["O", 0.0043, 0.0388, 0.9632], ["O", 0.5302, 0.5163, 0.6408], ["N", 0.8444, 0.6827, 0.96], ["Si", 0.9974, 0.3468, 0.7147], ["O", 0.6589, 0.8476, 0.6414], ["O", 0.9624, 0.6665, 0.9165], ["Al", 0.8558, 0.0868, 0.8934], ["Si", 0.4576, 0.2355, 0.7619], ["Si", 0.736, 0.4841, 0.7808], ["O", 0.6651, 0.352, 0.6426], ["O", 0.0018, 0.055, 0.646], ["O", 0.2172, 0.942, 0.7422], ["Si", 0.7999, 0.6656, 0.9203], ["O", 0.1455, 0.3222, 0.9638], ["O", 0.9997, 0.5307, 0.9645], ["Si", 0.1862, 0.5064, 0.6532], ["Si", 0.2605, 0.9874, 0.6636], ["Si", 0.638, 0.828, 0.9299], ["N", 0.5506, 0.4029, 0.7806], ["O", 0.2042, 0.3701, 0.8485], ["O", 0.8566, 0.1751, 0.9638], ["Si", 0.9459, 0.8839, 0.8694], ["O", 0.8566, 0.2089, 0.7292], ["Al", 0.3677, 0.8288, 0.9383], ["O", 0.3771, 0.3898, 0.8983], ["O", 0.7284, 0.1233, 0.8793], ["N", 0.2874, 0.4169, 0.7887], ["O", 0.8254, 0.7447, 0.8864], ["O", 0.498, 0.8239, 0.917], ["N", 0.5588, 0.161, 0.7535], ["O", 0.4954, 0.367, 0.681], ["O", 0.3874, 0.0855, 0.6873], ["Si", 0.782, 0.0536, 0.7131], ["Si", 0.3627, 0.423, 0.8642], ["O", 0.1865, 0.3644, 0.6394], ["O", 0.0007, 0.6094, 0.83], ["Si", 0.7689, 0.2886, 0.8772], ["O", 0.8937, 0.0072, 0.8597], ["O", 0.749, 0.5307, 0.6918], ["O", 0.2262, 0.8387, 0.8656], ["O", 0.3226, 0.6502, 0.6381], ["Si", 0.3211, 0.7771, 0.7936], ["Si", 0.9981, 0.6733, 0.9513], ["O", 0.3857, 0.6049, 0.7332], ["Si", 0.5813, 0.0072, 0.8215], ["Si", 0.932, 0.4446, 0.8231], ["Si", 0.5727, 0.0214, 0.7585], ["Si", 0.581, 0.9097, 0.6634], ["O", 0.9826, 0.7054, 0.7248], ["O", 0.3147, 0.1351, 0.7832], ["O", 0.6995, 0.0453, 0.6823], ["O", 0.8064, 0.8955, 0.8074], ["O", 0.4829, 0.785, 0.6867], ["O", 0.094, 0.9701, 0.8872], ["Si", 0.2493, 0.9683, 0.8866], ["Si", 0.144, 0.8248, 0.7161], ["O", 0.902, 0.3638, 0.8546], ["O", 0.2899, 0.1173, 0.6397], ["O", 0.5166, 0.1135, 0.829], ["O", 0.784, 0.4753, 0.7477], ["O", 0.4711, 0.9991, 0.9636], ["O", 0.6347, 0.6749, 0.9229], ["Si", 0.0386, 0.129, 0.6801], ["O", 0.145, 0.8118, 0.9653], ["O", 0.9818, 0.8394, 0.8359], ["O", 0.0063, 0.2037, 0.914], ["O", 0.6511, 0.8452, 0.9653], ["O", 0.9501, 0.4626, 0.7056], ["O", 0.2444, 0.6476, 0.7699], ["O", 0.2271, 0.5339, 0.6872], ["O", 0.4748, 0.472, 0.963], ["Si", 0.4711, 0.7016, 0.8359], ["O", 0.7964, 0.632, 0.6429], ["O", 0.2184, 0.8501, 0.641], ["O", 0.6957, 0.347, 0.9656], ["O", 0.7876, 0.9413, 0.9159], ["O", 0.2558, 0.763, 0.7119], ["O", 0.6412, 0.3184, 0.8664], ["Si", 0.9006, 0.8176, 0.8018], ["O", 0.3565, 0.124, 0.871], ["Si", 0.6456, 0.4794, 0.6616], ["Si", 0.1981, 0.9663, 0.7767], ["Si", 0.6861, 0.3466, 0.9306], ["O", 0.0426, 0.4071, 0.8059], ["O", 0.8127, 0.3506, 0.9111], ["Si", 0.8604, 0.5414, 0.7163], ["O", 0.5071, 0.979, 0.6417], ["O", 0.3219, 0.6908, 0.8235], ["O", 0.0294, 0.924, 0.7804], ["O", 0.0189, 0.2729, 0.6842], ["O", 0.9083, 0.0159, 0.703], ["O", 0.388, 0.2605, 0.7322], ["O", 0.0335, 0.1649, 0.8128], ["Al", 0.1282, 0.7823, 0.8342], ["Si", 0.873, 0.0505, 0.8237], ["N", 0.2209, 0.8553, 0.7996], ["Si", 0.0033, 0.1827, 0.9489], ["Si", 0.403, 0.0848, 0.9423], ["O", 0.6719, 0.4844, 0.9182], ["N", 0.306, 0.9459, 0.9198], ["O", 0.1244, 0.897, 0.6859], ["N", 0.4411, 0.3596, 0.8377]]}, "structure_after_r2scan": {"lattice_angstrom": [[9.228, 5.328, 0.0], [-9.228, 5.328, 0.0], [0.0, 0.0, 45.24]], "sites_fractional": [["Si", 0.0045, 0.5018, 0.6059], ["Si", 0.1758, 0.8344, 0.606], ["Si", 0.0045, 0.0098, 0.6104], ["Si", 0.1752, 0.3361, 0.6039], ["Si", 0.3346, 0.6644, 0.6028], ["Si", 0.3302, 0.1587, 0.6054], ["Si", 0.5059, 0.5017, 0.6061], ["Si", 0.6649, 0.8298, 0.6056], ["Si", 0.5011, 0.993, 0.606], ["Si", 0.6673, 0.3364, 0.6071], ["Si", 0.8293, 0.6615, 0.6087], ["Si", 0.8359, 0.1676, 0.5988], ["C", 0.1672, 0.6667, 0.5907], ["C", 0.3395, 0.9992, 0.5909], ["C", 0.1671, 0.1662, 0.5921], ["C", 0.3393, 0.5003, 0.5903], ["C", 0.5016, 0.8314, 0.5907], ["C", 0.4985, 0.3296, 0.5924], ["C", 0.6704, 0.6688, 0.5915], ["C", 0.8356, 0.9994, 0.5931], ["C", 0.6671, 0.1668, 0.5934], ["C", 0.8367, 0.4996, 0.5926], ["C", 0.0023, 0.8364, 0.5967], ["C", 0.0033, 0.3337, 0.5914], ["Si", 0.166, 0.6671, 0.5498], ["Si", 0.3347, 0.9996, 0.5499], ["Si", 0.1667, 0.1662, 0.5504], ["Si", 0.3355, 0.4999, 0.5495], ["Si", 0.4995, 0.8323, 0.5496], ["Si", 0.4993, 0.3328, 0.5507], ["Si", 0.667, 0.6668, 0.5504], ["Si", 0.8343, 0.9992, 0.5499], ["Si", 0.6659, 0.167, 0.5499], ["Si", 0.8341, 0.5007, 0.5508], ["Si", 0.0001, 0.8341, 0.5521], ["Si", 0.0006, 0.3338, 0.5492], ["C", 0.1667, 0.5, 0.5363], ["C", 0.3333, 0.8333, 0.5363], ["C", 0.1667, 1.0, 0.5363], ["C", 0.3333, 0.3333, 0.5363], ["C", 0.5, 0.6667, 0.5363], ["C", 0.5, 0.1667, 0.5363], ["C", 0.6667, 0.5, 0.5363], ["C", 0.8333, 0.8333, 0.5363], ["C", 0.6667, 1.0, 0.5363], ["C", 0.8333, 0.3333, 0.5363], ["C", 0.0, 0.6667, 0.5363], ["C", 0.0, 0.1667, 0.5363], ["Si", 0.1667, 0.5, 0.4944], ["Si", 0.3333, 0.8333, 0.4944], ["Si", 0.1667, 1.0, 0.4944], ["Si", 0.3333, 0.3333, 0.4944], ["Si", 0.5, 0.6667, 0.4944], ["Si", 0.5, 0.1667, 0.4944], ["Si", 0.6667, 0.5, 0.4944], ["Si", 0.8333, 0.8333, 0.4944], ["Si", 0.6667, 1.0, 0.4944], ["Si", 0.8333, 0.3333, 0.4944], ["Si", 0.0, 0.6667, 0.4944], ["Si", 0.0, 0.1667, 0.4944], ["C", 0.1667, 0.6667, 0.4805], ["C", 0.3333, 0.0, 0.4805], ["C", 0.1667, 0.1667, 0.4805], ["C", 0.3333, 0.5, 0.4805], ["C", 0.5, 0.8333, 0.4805], ["C", 0.5, 0.3333, 0.4805], ["C", 0.6667, 0.6667, 0.4805], ["C", 0.8333, 0.0, 0.4805], ["C", 0.6667, 0.1667, 0.4805], ["C", 0.8333, 0.5, 0.4805], ["C", 0.0, 0.8333, 0.4805], ["C", 0.0, 0.3333, 0.4805], ["Si", 0.1667, 0.6667, 0.4388], ["Si", 0.3333, 0.0, 0.4388], ["Si", 0.1667, 0.1667, 0.4388], ["Si", 0.3333, 0.5, 0.4388], ["Si", 0.5, 0.8333, 0.4388], ["Si", 0.5, 0.3333, 0.4388], ["Si", 0.6667, 0.6667, 0.4388], ["Si", 0.8333, 0.0, 0.4388], ["Si", 0.6667, 0.1667, 0.4388], ["Si", 0.8333, 0.5, 0.4388], ["Si", 0.0, 0.8333, 0.4388], ["Si", 0.0, 0.3333, 0.4388], ["C", 1.0, 0.5, 0.425], ["C", 0.1667, 0.8333, 0.425], ["C", 0.0, 0.0, 0.425], ["C", 0.1667, 0.3333, 0.425], ["C", 0.3333, 0.6667, 0.425], ["C", 0.3333, 0.1667, 0.425], ["C", 0.5, 0.5, 0.425], ["C", 0.6667, 0.8333, 0.425], ["C", 0.5, 1.0, 0.425], ["C", 0.6667, 0.3333, 0.425], ["C", 0.8333, 0.6667, 0.425], ["C", 0.8333, 0.1667, 0.425], ["Si", 1.0, 0.5, 0.3831], ["Si", 0.1667, 0.8333, 0.3831], ["Si", 0.0, 0.0, 0.3831], ["Si", 0.1667, 0.3333, 0.3831], ["Si", 0.3333, 0.6667, 0.3831], ["Si", 0.3333, 0.1667, 0.3831], ["Si", 0.5, 0.5, 0.3831], ["Si", 0.6667, 0.8333, 0.3831], ["Si", 0.5, 1.0, 0.3831], ["Si", 0.6667, 0.3333, 0.3831], ["Si", 0.8333, 0.6667, 0.3831], ["Si", 0.8333, 0.1667, 0.3831], ["C", 0.1667, 0.6667, 0.3692], ["C", 0.3333, 0.0, 0.3692], ["C", 0.1667, 0.1667, 0.3692], ["C", 0.3333, 0.5, 0.3692], ["C", 0.5, 0.8333, 0.3692], ["C", 0.5, 0.3333, 0.3692], ["C", 0.6667, 0.6667, 0.3692], ["C", 0.8333, 0.0, 0.3692], ["C", 0.6667, 0.1667, 0.3692], ["C", 0.8333, 0.5, 0.3692], ["C", 0.0, 0.8333, 0.3692], ["C", 0.0, 0.3333, 0.3692], ["H", 0.1667, 0.6667, 0.3455], ["H", 0.3333, 0.0, 0.3455], ["H", 0.1667, 0.1667, 0.3455], ["H", 0.3333, 0.5, 0.3455], ["H", 0.5, 0.8333, 0.3455], ["H", 0.5, 0.3333, 0.3455], ["H", 0.6667, 0.6667, 0.3455], ["H", 0.8333, 0.0, 0.3455], ["H", 0.6667, 0.1667, 0.3455], ["H", 0.8333, 0.5, 0.3455], ["H", 0.0, 0.8333, 0.3455], ["H", 0.0, 0.3333, 0.3455], ["Si", 0.9982, 0.5033, 0.001], ["Si", 0.1597, 0.8298, 0.0019], ["Si", 0.9989, 0.0052, 0.9994], ["Si", 0.1639, 0.3348, 0.9999], ["Si", 0.3285, 0.6694, 0.9993], ["Si", 0.3308, 0.1647, 0.0006], ["Si", 0.4925, 0.4946, 0.9983], ["Si", 0.662, 0.8346, 0.0006], ["Si", 0.4946, 0.9989, 0.0013], ["Si", 0.6702, 0.337, 0.0011], ["Si", 0.8265, 0.6701, 0.9981], ["Si", 0.8338, 0.1672, 0.9999], ["C", 0.1643, 0.6667, 0.0153], ["C", 0.3284, 0.9977, 0.0145], ["C", 0.1671, 0.1691, 0.0139], ["C", 0.3304, 0.5017, 0.0126], ["C", 0.4964, 0.8344, 0.0142], ["C", 0.4992, 0.3321, 0.0134], ["C", 0.6597, 0.6648, 0.0125], ["C", 0.8308, 0.9999, 0.0141], ["C", 0.665, 0.1659, 0.013], ["C", 0.8319, 0.5049, 0.0143], ["C", 0.995, 0.836, 0.0133], ["C", 0.9976, 0.3356, 0.014], ["Si", 0.1664, 0.6663, 0.0561], ["Si", 0.3321, 0.9992, 0.056], ["Si", 0.1669, 0.167, 0.0555], ["Si", 0.3327, 0.5004, 0.0549], ["Si", 0.4991, 0.8334, 0.0557], ["Si", 0.4999, 0.3334, 0.0553], ["Si", 0.6656, 0.6658, 0.0549], ["Si", 0.833, 0.9999, 0.0555], ["Si", 0.6667, 0.1661, 0.0555], ["Si", 0.8332, 0.5016, 0.0556], ["Si", 0.9986, 0.8338, 0.0553], ["Si", 0.9997, 0.334, 0.0556], ["C", 0.1667, 0.5, 0.0695], ["C", 0.3333, 0.8333, 0.0695], ["C", 0.1667, 1.0, 0.0695], ["C", 0.3333, 0.3333, 0.0695], ["C", 0.5, 0.6667, 0.0695], ["C", 0.5, 0.1667, 0.0695], ["C", 0.6667, 0.5, 0.0695], ["C", 0.8333, 0.8333, 0.0695], ["C", 0.6667, 1.0, 0.0695], ["C", 0.8333, 0.3333, 0.0695], ["C", 0.0, 0.6667, 0.0695], ["C", 0.0, 0.1667, 0.0695], ["Si", 0.1667, 0.5, 0.1113], ["Si", 0.3333, 0.8333, 0.1113], ["Si", 0.1667, 1.0, 0.1113], ["Si", 0.3333, 0.3333, 0.1113], ["Si", 0.5, 0.6667, 0.1113], ["Si", 0.5, 0.1667, 0.1113], ["Si", 0.6667, 0.5, 0.1113], ["Si", 0.8333, 0.8333, 0.1113], ["Si", 0.6667, 1.0, 0.1113], ["Si", 0.8333, 0.3333, 0.1113], ["Si", 0.0, 0.6667, 0.1113], ["Si", 0.0, 0.1667, 0.1113], ["C", 0.1667, 0.6667, 0.1253], ["C", 0.3333, 0.0, 0.1253], ["C", 0.1667, 0.1667, 0.1253], ["C", 0.3333, 0.5, 0.1253], ["C", 0.5, 0.8333, 0.1253], ["C", 0.5, 0.3333, 0.1253], ["C", 0.6667, 0.6667, 0.1253], ["C", 0.8333, 0.0, 0.1253], ["C", 0.6667, 0.1667, 0.1253], ["C", 0.8333, 0.5, 0.1253], ["C", 0.0, 0.8333, 0.1253], ["C", 0.0, 0.3333, 0.1253], ["Si", 0.1667, 0.6667, 0.167], ["Si", 0.3333, 0.0, 0.167], ["Si", 0.1667, 0.1667, 0.167], ["Si", 0.3333, 0.5, 0.167], ["Si", 0.5, 0.8333, 0.167], ["Si", 0.5, 0.3333, 0.167], ["Si", 0.6667, 0.6667, 0.167], ["Si", 0.8333, 0.0, 0.167], ["Si", 0.6667, 0.1667, 0.167], ["Si", 0.8333, 0.5, 0.167], ["Si", 0.0, 0.8333, 0.167], ["Si", 0.0, 0.3333, 0.167], ["C", 1.0, 0.5, 0.1808], ["C", 0.1667, 0.8333, 0.1808], ["C", 0.0, 0.0, 0.1808], ["C", 0.1667, 0.3333, 0.1808], ["C", 0.3333, 0.6667, 0.1808], ["C", 0.3333, 0.1667, 0.1808], ["C", 0.5, 0.5, 0.1808], ["C", 0.6667, 0.8333, 0.1808], ["C", 0.5, 1.0, 0.1808], ["C", 0.6667, 0.3333, 0.1808], ["C", 0.8333, 0.6667, 0.1808], ["C", 0.8333, 0.1667, 0.1808], ["Si", 1.0, 0.5, 0.2226], ["Si", 0.1667, 0.8333, 0.2226], ["Si", 0.0, 0.0, 0.2226], ["Si", 0.1667, 0.3333, 0.2226], ["Si", 0.3333, 0.6667, 0.2226], ["Si", 0.3333, 0.1667, 0.2226], ["Si", 0.5, 0.5, 0.2226], ["Si", 0.6667, 0.8333, 0.2226], ["Si", 0.5, 1.0, 0.2226], ["Si", 0.6667, 0.3333, 0.2226], ["Si", 0.8333, 0.6667, 0.2226], ["Si", 0.8333, 0.1667, 0.2226], ["C", 0.1667, 0.6667, 0.2366], ["C", 0.3333, 0.0, 0.2366], ["C", 0.1667, 0.1667, 0.2366], ["C", 0.3333, 0.5, 0.2366], ["C", 0.5, 0.8333, 0.2366], ["C", 0.5, 0.3333, 0.2366], ["C", 0.6667, 0.6667, 0.2366], ["C", 0.8333, 0.0, 0.2366], ["C", 0.6667, 0.1667, 0.2366], ["C", 0.8333, 0.5, 0.2366], ["C", 0.0, 0.8333, 0.2366], ["C", 0.0, 0.3333, 0.2366], ["H", 0.1667, 0.6667, 0.2602], ["H", 0.3333, 0.0, 0.2602], ["H", 0.1667, 0.1667, 0.2602], ["H", 0.3333, 0.5, 0.2602], ["H", 0.5, 0.8333, 0.2602], ["H", 0.5, 0.3333, 0.2602], ["H", 0.6667, 0.6667, 0.2602], ["H", 0.8333, 0.0, 0.2602], ["H", 0.6667, 0.1667, 0.2602], ["H", 0.8333, 0.5, 0.2602], ["H", 0.0, 0.8333, 0.2602], ["H", 0.0, 0.3333, 0.2602], ["O", 0.5281, 0.2046, 0.9233], ["O", 0.6569, 0.9426, 0.7384], ["O", 0.7929, 0.384, 0.8028], ["Si", 0.2648, 0.4966, 0.7588], ["Al", 0.5006, 0.4772, 0.9257], ["Si", 0.489, 0.2126, 0.8494], ["O", 0.1209, 0.3845, 0.7405], ["O", 0.8091, 0.6368, 0.792], ["Si", 0.3438, 0.6648, 0.7057], ["O", 0.0364, 0.4976, 0.6415], ["O", 0.5704, 0.8586, 0.8432], ["O", 0.7614, 0.0896, 0.818], ["Si", 0.376, 0.2212, 0.6978], ["Si", 0.1484, 0.3249, 0.8141], ["N", 0.5042, 0.8971, 0.7891], ["O", 0.3237, 0.6858, 0.9639], ["O", 0.2033, 0.1699, 0.6901], ["Si", 0.4587, 0.4349, 0.8041], ["O", 0.5332, 0.6112, 0.8117], ["O", 0.3334, 0.147, 0.9643], ["O", 0.4449, 0.5861, 0.8646], ["O", 0.0036, 0.0347, 0.9635], ["O", 0.5285, 0.509, 0.6412], ["N", 0.845, 0.6778, 0.9599], ["Si", 0.9965, 0.3313, 0.7154], ["O", 0.6588, 0.842, 0.6414], ["O", 0.9628, 0.6576, 0.9166], ["Al", 0.8595, 0.0744, 0.8935], ["Si", 0.4586, 0.2185, 0.7622], ["Si", 0.7384, 0.4676, 0.7808], ["O", 0.6624, 0.3451, 0.6426], ["O", 0.0015, 0.0464, 0.6463], ["O", 0.2185, 0.9271, 0.7427], ["Si", 0.8, 0.6567, 0.9205], ["O", 0.1445, 0.3181, 0.9639], ["O", 0.0001, 0.5268, 0.9649], ["Si", 0.1848, 0.5019, 0.6531], ["Si", 0.2603, 0.9823, 0.6637], ["Si", 0.6414, 0.8201, 0.9299], ["N", 0.5534, 0.3856, 0.7809], ["O", 0.2079, 0.3544, 0.8482], ["O", 0.8567, 0.1714, 0.9638], ["Si", 0.9473, 0.8697, 0.8694], ["O", 0.8582, 0.1927, 0.7303], ["Al", 0.3741, 0.8238, 0.9383], ["O", 0.3783, 0.3755, 0.8985], ["O", 0.7282, 0.1079, 0.8803], ["N", 0.2904, 0.4017, 0.7884], ["O", 0.8244, 0.7322, 0.8862], ["O", 0.5028, 0.8178, 0.9167], ["N", 0.5597, 0.1438, 0.7538], ["O", 0.4958, 0.3618, 0.682], ["O", 0.3905, 0.0793, 0.6868], ["Si", 0.7827, 0.0387, 0.7137], ["Si", 0.3659, 0.4075, 0.8642], ["O", 0.1837, 0.3596, 0.6395], ["O", 0.0037, 0.5915, 0.831], ["Si", 0.7691, 0.2734, 0.8776], ["O", 0.897, 0.9942, 0.8597], ["O", 0.751, 0.52, 0.6918], ["O", 0.2264, 0.8237, 0.8662], ["O", 0.3208, 0.6462, 0.6384], ["Si", 0.3231, 0.761, 0.794], ["Si", 0.9986, 0.6685, 0.9514], ["O", 0.3871, 0.5912, 0.7328], ["Si", 0.5839, 0.9909, 0.8221], ["Si", 0.9341, 0.4272, 0.8233], ["Si", 0.5736, 0.0041, 0.7588], ["Si", 0.581, 0.9028, 0.6636], ["O", 0.9849, 0.6909, 0.7247], ["O", 0.3163, 0.1191, 0.7837], ["O", 0.7001, 0.0348, 0.6832], ["O", 0.8079, 0.8784, 0.8078], ["O", 0.4829, 0.7755, 0.6865], ["O", 0.0947, 0.9564, 0.8873], ["Si", 0.2504, 0.955, 0.8867], ["Si", 0.1461, 0.8123, 0.7163], ["O", 0.9012, 0.3442, 0.8547], ["O", 0.2877, 0.1118, 0.6399], ["O", 0.5194, 0.0968, 0.8298], ["O", 0.7859, 0.4608, 0.7476], ["O", 0.4723, 0.9947, 0.9638], ["O", 0.6348, 0.6654, 0.9231], ["Si", 0.0382, 0.1161, 0.6806], ["O", 0.1425, 0.8084, 0.9656], ["O", 0.9824, 0.8221, 0.8362], ["O", 0.0073, 0.1953, 0.9141], ["O", 0.6517, 0.8402, 0.9652], ["O", 0.9485, 0.4458, 0.7058], ["O", 0.247, 0.6323, 0.7702], ["O", 0.2263, 0.5237, 0.6871], ["O", 0.4739, 0.4676, 0.9631], ["Si", 0.4735, 0.6855, 0.836], ["O", 0.7949, 0.6263, 0.6431], ["O", 0.2181, 0.846, 0.641], ["O", 0.6962, 0.3428, 0.9655], ["O", 0.7932, 0.9306, 0.9163], ["O", 0.2585, 0.7516, 0.7124], ["O", 0.6422, 0.3038, 0.8667], ["Si", 0.9018, 0.8005, 0.8021], ["O", 0.3574, 0.1103, 0.8711], ["Si", 0.6456, 0.4728, 0.6618], ["Si", 0.2, 0.95, 0.7773], ["Si", 0.6862, 0.3375, 0.9305], ["O", 0.045, 0.3902, 0.8062], ["O", 0.812, 0.3379, 0.9114], ["Si", 0.8614, 0.5273, 0.7162], ["O", 0.5092, 0.9753, 0.6421], ["O", 0.3241, 0.675, 0.824], ["O", 0.0312, 0.9078, 0.781], ["O", 0.0189, 0.2592, 0.6849], ["O", 0.9089, 0.0011, 0.7033], ["O", 0.3883, 0.2456, 0.7328], ["O", 0.0365, 0.1483, 0.8127], ["Al", 0.1295, 0.7645, 0.8347], ["Si", 0.8758, 0.0349, 0.8236], ["N", 0.2219, 0.8382, 0.8002], ["Si", 0.0032, 0.1781, 0.9491], ["Si", 0.4016, 0.0773, 0.9424], ["O", 0.6729, 0.4755, 0.9181], ["N", 0.3075, 0.9368, 0.9201], ["O", 0.1277, 0.8886, 0.6867], ["N", 0.4443, 0.3445, 0.8378]]}, "definitions": "The barrier for holes is the channel's valence edge less the insulator's, and that for electrons is the insulator's conduction edge less the channel's. By our own rule, the glass's valence edge passes over one filled level for every 20 anions, which in oxides usually puts it 0.2 to 0.7 eV under the highest, and with nitrogen can put it further. Its conduction edge passes over up to as many empty levels that are spread over fewer than ten atoms.", "run_times": ["r²SCAN and HSE06 on the channel's crystal (8 atoms): 8 s on 16 vCPUs (Intel Xeon).", "melt, quench and vibrations of the glass with PET-MAD, 6 runs (117 atoms): 2,857 to 3,039 s each on 4 vCPUs (AMD EPYC).", "r²SCAN relaxation of the glass in the DFT code, 6 runs (117 atoms): 100 to 266 s each on 16 vCPUs (AMD EPYC, Intel Xeon).", "levels of the glass in the DFT code, once with HSE06 and twice with dielectric-dependent PBE0, 6 runs (117 atoms): 205 to 927 s each on 16 vCPUs (AMD EPYC, Intel Xeon).", "melt and quench of the insulator on the channel with PET-MAD, 10 runs (291 atoms): 1,005 to 1,940 s each on 16 vCPUs (AMD EPYC, Intel Xeon).", "r²SCAN relaxation of the stack in the DFT code, 10 runs (387 atoms): 140 to 249 s each on 16 vCPUs (AMD EPYC, Intel Xeon)."]}